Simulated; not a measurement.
{"formula": "TlHoSe2", "space_group": "R-3m", "property": "dielectric response", "method": {"name": "r²SCAN perturbation theory for the field, and r²SCAN+rVV10 finite displacements for the vibrations, at 0 K", "program": "our DFT code", "known_error": "In our tests against measurements, in r²SCAN, electronic permittivities of main-group and closed-shell compounds were typically 4% too high (65 crystals), and static ones from 20 to 40 were 16% off (20, mostly measured at room temperature), but no tested crystal had 4f in the core without being an oxide."}, "notes": ["In our tests on crystals that have gaps under 1.5 eV and no Pb or Bi, the electronic permittivity was up to 40% off.", "The indices and the reflectance, at normal incidence, hold well below the gap and above the vibrations, and the polarisability is by Clausius and Mossotti's relation. A single permittivity is a mean over directions, and the single index and the reflectance follow from the mean electronic permittivity. The principal indices are listed lowest first, and the birefringence is their spread.", "Tensors have x along a and y in the plane of a and b, and a Born tensor is that of the atom at its site's listed position, with a row for each direction of the field.", "The listed frequencies are harmonic, at Γ and transverse, with each degenerate set given once. Stability away from Γ wasn't calculated.", "The values leave out spin–orbit coupling.", "The remaining notes are on the crystal's structure and ground state.", "Ho is calculated as trivalent, with its 4f electrons held in the core, so their moment and levels are left out. Its PAW file is pslibrary's, regenerated with an added f projector that was set by agreement with VASP.", "The gap in r²SCAN+rVV10 is typically 20 to 30% too narrow, by our tests.", "With spin–orbit coupling a gap in r²SCAN+rVV10 is usually too narrow, so it needn't be nearer the real one than the gap without.", "The ground state's values with spin–orbit coupling are our DFT code's without it, plus the changes that VASP finds in r²SCAN, since our DFT code can't add it with our PAW files that hold 4f electrons in the core."], "caution": "The crystal's structure or ground state is in some doubt; see the notes after the results.", "structure": {"cell": {"a": 4.108, "c": 23.094}, "sites": [["Tl", "3a", 0, 0, 0], ["Ho", "3b", 0, 0, 0.5], ["Se", "6c", 0, 0, 0.2349]], "relaxed_in": "r²SCAN+rVV10", "starting_structure": "a calculated one from the Materials Project"}, "values": {"static_permittivity": 21.0, "electronic_permittivity": 7.46, "ionic_permittivity": 13.5, "refractive_index": 2.73, "principal_refractive_indices": [2.685, 2.685, 2.821], "birefringence": 0.135, "reflectance_below_the_gap": 0.215, "electronic_polarisability_Å3_per_formula_unit": 18.3, "static_permittivity_tensor": [[18.8, 0, 0], [0, 18.8, 0], [0, 0, 25.2]], "electronic_permittivity_tensor": [[7.21, 0, 0], [0, 7.21, 0], [0, 0, 7.96]], "born_charges_e": [{"site": "Tl", "mean": 2.2, "tensor": [[1.69, 0, 0], [0, 1.69, 0], [0, 0, 3.24]]}, {"site": "Ho", "mean": 3.73, "tensor": [[4.21, 0, 0], [0, 4.21, 0], [0, 0, 2.77]]}, {"site": "Se", "mean": -2.97, "tensor": [[-2.95, 0, 0], [0, -2.95, 0], [0, 0, -3.01]]}], "infrared_active_frequencies_cm-1": [44, 67, 127, 165], "permittivity_that_each_adds": [1.74, 4.79, 6.02, 0.96], "other_optical_frequencies_cm-1": [133, 168], "highest_polar_longitudinal_frequency_cm-1": 200}, "ground_state": {"method": "r²SCAN+rVV10", "program": "our DFT code", "energy_above_hull_meV_per_atom": 0, "magnetic_order_without_4f_moments": "none"}, "notes_on_the_results": {"notes": ["Of the 13.5 that the ions add to the mean permittivity, 6.02 comes from the vibration at 127 cm⁻¹ (kinetic energy 56% Se and 44% Ho), 4.79 from that at 67 cm⁻¹ (59% Tl and 33% Se) and 1.74 from that at 44 cm⁻¹ (61% Tl, 25% Ho and 14% Se). The polar vibrations' mean frequency, weighted by what each adds and taken over inverse squares, is 75 cm⁻¹.", "The lowest optical vibration's kinetic energy is 61% Tl, 25% Ho and 14% Se, and the highest one's 100% Se.", "The structure's symmetry forbids piezoelectricity.", "The remaining notes are on the crystal's structure and ground state.", "The ground state's band edges weren't searched for again with spin–orbit coupling, so its gap with that may be too wide."]}, "run_times": {"this_property": ["Our DFT code, r²SCAN+rVV10 finite-difference Γ-point phonons with their ground state (4 atoms, 196 k-points): 63 s on 16 vCPUs (AMD EPYC).", "Our DFT code, r²SCAN DFPT permittivity and Born charges with their ground state (4 atoms, 196 k-points, 256-point k-mesh for the field's response in a reduced basis, 2,376-point k-mesh for the sum of the electric susceptibility): 2.7 min on 4 vCPUs (AMD EPYC).", "Together these used 28 vCPU-minutes."]}}